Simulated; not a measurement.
{"material": "amorphous La₃₈Hf₂₆Si₁₉Al₁₇ oxide", "family": "amorphous high-κ oxides", "design": {"base": "La", "second": "Al", "second_percent": 17, "third": "Si", "third_percent": 19, "fourth": "Hf", "fourth_percent": 26, "nitrogen": 0}, "nominal_atomic_percent": {"Al": 6.24, "Hf": 9.54, "La": 13.94, "O": 63.3, "Si": 6.97}, "method": "One cell of this glass, which learned potentials quenched from the melt and DFT then relaxed. One cell's values scatter about the glass's. Springs kept the hot anions from pairing. So fast a quench leaves more disorder than a real glass has, and the composition may really crystallise or unmix. VASP then calculated the cells in r²SCAN+rVV10 at one k-point, without spin. A cell counts as relaxed if no force is over 0.15 eV/Å. A learned potential proposes how the ions follow a strain or a field, and directions in which it slides are pinned. That can leave one cell's modulus a fifth too high. The moduli are Voigt's averages, an upper bound. Neighbours are counted within 1.32 times the cation's usual distance to its three nearest anions, and their means are over the cations. The mean bond length averages each kind of bond's median. The formation energy is from the elements' crystals and molecules, whose runs had their own cutoff and k-meshes, with no correction. The electrons' responses are plain r²SCAN's. The spectrum is of independent electrons on a finer mesh, with the empty bands raised by HSE06's shift. Tauc's line is fitted where α is 30,000 to 200,000 per cm, and no gap is given where it ends well below the cells' lowest transitions. The index is at 633 nm, from ε∞ in a finite field, with that spectrum's dispersion.", "check_against_measurements": {"summary": "Against measurements on dense films and bulk glasses of oxides and oxynitrides, this method's mean error, and its root-mean-square error in a change, were: density 1% low and 5% (45 cases); Young's modulus 18% low and 21% (29 cases); index 1% high and 3% (34 cases); dielectric constant κ 3% low and 37% (76 cases); Tauc gap 13% low and 23% (31 cases, and 1 with no value). Over amorphous materials of all sorts, they were 1% high and 2% for 50 bond lengths, and 1% high and 13% for 53 coordination numbers. No formation energy or thermal conductivity was compared.", "properties": {"density": {"bar": "met", "least_change_taken_as_resolved": "12%"}, "Young's modulus": {"bar": "missed, with an error in a change of 21% (23% among films), against a bar of 11% and 64% for predicting no change", "least_change_taken_as_resolved": "26%"}, "refractive index": {"bar": "missed, with an error in a change of 4.1% among films, against a bar of 3.5% and 19% for predicting no change", "least_change_taken_as_resolved": "7%"}, "dielectric constant κ": {"bar": "missed, with an error in a change of 37% (45% among films), against a bar of 15% and 90% for predicting no change", "least_change_taken_as_resolved": "57%"}, "Tauc gap": {"bar": "missed, with an error in a change of 23%, against a bar of 9% and 39% for predicting no change", "least_change_taken_as_resolved": "26%"}, "mean bond length": {"bar": "missed, with an error in a change of 2.7% among films, against a bar of 2% and 22% for predicting no change", "least_change_taken_as_resolved": "4%"}, "mean coordination number": {"bar": "missed, with an error in a change of 13% (15% among films), against a bar of 10% and 69% for predicting no change", "least_change_taken_as_resolved": "17%"}}}, "atoms_in_the_cell": {"Al": 7, "Hf": 9, "La": 13, "O": 62, "Si": 7}, "density_g_per_cm3": 5.94, "youngs_modulus_gpa": 83.736, "mean_coordination": 5.833, "mean_bond_length_angstrom": 2.185, "formation_energy_ev_per_atom": -3.53, "static_dielectric_constant": 16.554, "refractive_index": 1.904, "tauc_gap_ev": 5.781, "bulk_modulus_gpa": 87.784, "shear_modulus_gpa": 31.221, "electronic_dielectric_constant": 3.542, "hse06_gap_between_levels_at_gamma_ev": 5.572, "failures": [], "structure_from_the_learned_potential": {"cubic_cell_side_angstrom": 11.082, "positions_angstrom": {"Al": [[0.64, 3.901, 5.2], [0.302, 10.463, 2.432], [1.133, 6.539, 9.894], [5.821, 7.211, 9.936], [10.701, 2.066, 6.947], [1.777, 5.625, 7.209], [6.393, 4.206, 10.555]], "Hf": [[6.1, 10.28, 8.134], [4.919, 9.377, 4.912], [2.947, 3.797, 9.743], [8.325, 1.443, 8.888], [3.361, 8.509, 8.27], [6.835, 0.108, 3.006], [8.705, 10.326, 5.745], [3.399, 0.34, 3.015], [5.944, 1.529, 5.878]], "La": [[2.717, 0.911, 6.996], [5.409, 3.64, 3.331], [9.59, 2.046, 3.859], [4.995, 5.835, 6.35], [4.85, 0.903, 10.805], [1.368, 8.294, 5.21], [9.256, 5.07, 9.128], [8.702, 5.642, 5.089], [0.024, 5.619, 1.771], [6.415, 7.311, 2.526], [3.196, 8.417, 1.01], [9.621, 8.828, 10.687], [1.041, 0.573, 10.69]], "O": [[4.676, 6.934, 8.643], [3.649, 5.158, 4.416], [1.175, 2.641, 6.292], [4.405, 9.959, 9.363], [9.106, 4.353, 2.817], [4.754, 3.585, 10.523], [2.968, 4.491, 7.907], [5.482, 3.438, 5.831], [0.69, 3.355, 3.493], [4.345, 6.296, 2.151], [1.44, 0.391, 3.258], [7.452, 0.819, 7.096], [2.725, 7.079, 6.843], [9.841, 0.97, 5.875], [7.597, 9.085, 6.985], [3.212, 2.415, 3.081], [7.881, 10.815, 1.219], [4.96, 0.873, 7.573], [10.82, 6.868, 10.914], [5.309, 7.511, 4.691], [2.333, 4.674, 2.188], [0.451, 0.694, 7.929], [1.015, 5.505, 5.646], [1.494, 2.525, 0.976], [6.592, 10.596, 5.094], [2.338, 7.816, 9.929], [10.336, 6.732, 3.727], [9.985, 3.684, 5.56], [3.135, 9.514, 3.959], [8.373, 2.251, 1.495], [6.864, 4.283, 1.223], [1.993, 7.048, 2.984], [0.284, 9.608, 9.276], [10.829, 9.228, 3.522], [3.223, 10.822, 1.029], [9.553, 0.931, 10.517], [5.325, 1.166, 2.074], [7.454, 6.398, 7.141], [6.875, 8.426, 9.158], [2.721, 1.814, 9.508], [4.292, 0.665, 4.917], [8.726, 10.954, 3.805], [5.607, 9.601, 2.89], [10.351, 0.687, 1.806], [8.932, 7.986, 1.9], [9.195, 7.478, 8.71], [9.435, 4.458, 0.3], [1.823, 5.115, 10.67], [8.54, 8.354, 4.574], [5.363, 7.895, 0.383], [4.875, 9.135, 6.922], [10.578, 9.49, 6.51], [0.631, 9.674, 0.905], [9.222, 10.659, 8.319], [6.999, 1.953, 4.081], [6.794, 0.316, 9.699], [9.735, 2.808, 8.218], [0.509, 5.869, 8.395], [6.79, 5.402, 4.026], [7.459, 3.132, 9.662], [2.247, 9.729, 7.011], [6.871, 5.792, 10.035]], "Si": [[8.43, 3.897, 1.426], [7.817, 7.786, 7.932], [3.102, 5.859, 3.076], [1.923, 3.092, 2.409], [9.604, 8.16, 3.367], [8.995, 0.851, 0.935], [10.765, 10.294, 7.941]]}}, "structure_relaxed_by_dft": {"cubic_cell_side_angstrom": 11.022, "positions_angstrom": {"Al": [[0.706, 3.867, 5.115], [0.372, 10.394, 2.422], [1.039, 6.583, 9.83], [5.8, 7.151, 9.905], [10.624, 2.121, 6.851], [1.742, 5.527, 7.234], [6.304, 4.173, 10.539]], "Hf": [[6.067, 10.192, 8.08], [4.814, 9.388, 4.875], [2.766, 3.723, 9.953], [8.267, 1.43, 8.819], [3.336, 8.437, 8.223], [6.792, 0.136, 2.974], [8.64, 10.267, 5.708], [3.412, 0.399, 2.959], [5.925, 1.543, 5.845]], "La": [[2.703, 0.918, 7.016], [5.414, 3.663, 3.302], [9.599, 1.989, 3.807], [5.005, 5.823, 6.289], [4.858, 0.937, 10.686], [1.357, 8.16, 5.188], [9.193, 5.054, 9.093], [8.727, 5.587, 5.084], [0.025, 5.663, 1.709], [6.386, 7.29, 2.559], [3.161, 8.436, 0.995], [9.444, 8.833, 10.569], [1.058, 0.491, 10.625]], "O": [[4.685, 6.899, 8.591], [3.565, 5.093, 4.451], [1.219, 2.599, 6.203], [4.375, 9.881, 9.316], [9.067, 4.331, 2.838], [4.641, 3.602, 10.577], [2.795, 4.381, 8.09], [5.481, 3.453, 5.835], [0.685, 3.319, 3.4], [4.517, 5.944, 2.191], [1.438, 0.547, 3.119], [7.429, 0.791, 7.029], [2.707, 6.974, 6.852], [9.788, 0.944, 5.834], [7.517, 9.007, 6.917], [3.236, 2.465, 2.984], [7.825, 10.721, 1.182], [4.963, 0.868, 7.549], [10.641, 6.892, 10.817], [5.123, 7.502, 4.596], [2.275, 4.707, 2.174], [0.414, 0.714, 7.871], [0.991, 5.469, 5.642], [1.61, 2.641, 0.8], [6.537, 10.54, 5.044], [2.299, 7.8, 9.878], [10.365, 6.744, 3.757], [9.998, 3.588, 5.554], [3.013, 9.565, 3.943], [8.353, 2.206, 1.509], [6.853, 4.256, 1.241], [2.168, 7.084, 2.926], [0.268, 9.568, 9.238], [10.784, 9.224, 3.542], [3.233, 10.818, 0.98], [9.501, 0.906, 10.423], [5.326, 1.23, 2.043], [7.442, 6.316, 7.114], [6.882, 8.356, 9.141], [2.729, 1.729, 9.48], [4.278, 0.707, 4.876], [8.677, 10.872, 3.753], [5.471, 9.623, 2.851], [10.316, 0.606, 1.737], [8.918, 7.929, 1.891], [9.187, 7.463, 8.606], [9.421, 4.38, 0.298], [1.664, 5.202, 10.715], [8.452, 8.291, 4.529], [5.323, 7.805, 0.418], [4.844, 9.061, 6.864], [10.514, 9.408, 6.459], [0.761, 9.555, 0.94], [9.141, 10.56, 8.259], [7.005, 1.956, 4.07], [6.796, 0.244, 9.64], [9.651, 2.82, 8.16], [0.431, 5.863, 8.349], [6.776, 5.441, 4.109], [7.309, 3.03, 9.654], [2.226, 9.654, 6.975], [6.851, 5.734, 9.996]], "Si": [[8.413, 3.86, 1.439], [7.784, 7.729, 7.871], [3.162, 5.799, 3.057], [1.928, 3.109, 2.322], [9.572, 8.139, 3.364], [8.947, 0.814, 0.903], [10.7, 10.236, 7.879]]}}, "run_times": ["melt and quench on the learned potential PET-MAD-S 1.6 (with VASP's single points, to correct its pressure), 6 runs (98 to 101 atoms): 4,040 to 12,824 s each on 4 vCPUs (AMD EPYC, Intel Xeon).", "r²SCAN+rVV10 relaxation in VASP, 6 runs (98 to 101 atoms): 375 to 1,686 s each on 16 vCPUs (AMD EPYC, Intel Xeon).", "r²SCAN response to a field in VASP, 4 runs (98 to 101 atoms): 1,722 to 3,890 s each on 16 vCPUs (AMD EPYC).", "r²SCAN+rVV10 force constants in VASP, 4 runs (98 to 101 atoms): 681 to 1,300 s each on 16 vCPUs (AMD EPYC, Intel Xeon).", "r²SCAN+rVV10 elastic constants in VASP, 6 runs (98 to 101 atoms): 1,570 to 2,872 s each on 16 vCPUs (AMD EPYC).", "HSE06 levels in VASP, 4 runs (98 to 101 atoms): 264 to 467 s each on 16 vCPUs (AMD EPYC, Intel Xeon).", "r²SCAN optical spectrum in VASP, 4 runs (98 to 101 atoms): 876 to 1,402 s each on 16 vCPUs (AMD EPYC, Intel Xeon)."]}